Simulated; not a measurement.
{"formula": "ScTi5Co6", "space_group": "Immm", "property": "magnetic ground state among collinear orders", "method": {"name": "r²SCAN", "program": "dft", "known_error": "On metals of V to Ni other than oxides and halides in our tests, it told rightly whether a magnet has a net moment or is an antiferromagnet in 82 of 96, made strong magnets' net moments 14% too large on average, and gave moments to 13 of 22 that have no magnetic order. Its competing phases and elements may have used any of our builds. Put on one zero, their energies agreed within 0.13 meV per atom in nine of ten, but about one magnetic run in fifty ended in another state."}, "notes": ["The moments are spins alone, and a site's is that within a sphere whose radius is about 0.4 of its atom's shortest bond.", "A label such as Ti1 counts that element's sites, in the structure's order.", "The polarisation is averaged over about 0.1 eV.", "Moments that are too large can reverse the polarisation's sign, as they do in iron.", "r²SCAN puts the magnetic metals Cr, Fe and Co too low in energy beside many of their compounds, so one that has been made can seem unstable, most of all where that element is among its competing phases.", "In our tests r²SCAN made most magnetic metals' net moments too large, a few by over half. A weak moment can be several times too large, and even a large one may not be real."], "caution": "Some of these results are doubtful; see the notes after them.", "structure": {"cell": {"a": 4.258, "b": 6.042, "c": 12.779}, "sites": [["Sc", "2a", 0, 0, 0], ["Ti", "2d", 0.5, 0, 0.5], ["Ti", "4i", 0, 0, 0.3333], ["Ti", "4j", 0.5, 0, 0.1676], ["Co", "4h", 0, 0.238, 0.5], ["Co", "8l", 0, 0.2559, 0.1709]], "relaxed_in": "r²SCAN", "starting_structure": "a calculated one from the Alexandria database"}, "values": {"magnetic_order": "ferromagnetic", "kind_of_order_is_decided_in_this_method": true, "net_moment_μB_per_formula_unit": 4.63, "magnetisation_T": 0.33, "site_moments_μB": {"Sc": -0.22, "Ti1": -0.36, "Ti2": -0.34, "Ti3": -0.33, "Co1": 1.37, "Co2": 1.39}, "spin_polarisation_at_fermi_level_percent": 63, "list_of_orders": [{"order": "parallel spins", "energy_meV_per_magnetic_atom": 0}, {"order": "spins opposed in none of the Co1–Co1 pairs at 2.87 Å, 2/3 of the Co2–Co2 pairs at 2.94 Å and 1/3 of the Co1–Co2 pairs at 4.21 Å", "energy_meV_per_magnetic_atom": 42}, {"order": "spins opposed in none of the Co1–Co1 pairs at 2.87 Å, 1/3 of the Co2–Co2 pairs at 2.94 Å and 2/3 of the Co1–Co2 pairs at 4.21 Å", "energy_meV_per_magnetic_atom": 95}, {"order": "spins opposed in all of the Co1–Co1 pairs at 2.87 Å, 1/3 of the Co2–Co2 pairs at 2.94 Å and 2/3 of the Co1–Co2 pairs at 4.21 Å", "energy_meV_per_magnetic_atom": 96}]}, "ground_state": {"method": "r²SCAN", "program": "dft", "energy_above_hull_meV_per_atom": 12}, "notes_on_the_results": {"notes": ["By their coarse meshes of k-points, the list's energies can be several meV off.", "The opposed moments on Ti are too small to count in the order's name, and over 0.5 μB they would make it ferrimagnetic.", "This is the lowest state found from 20 collinear starts. The list's distances and energies, per Co, are from rougher runs with fewer k-points, on the structure relaxed from parallel spins. With the two compared states relaxed and with the full k-points, the best other state of short period (spins opposed in none of the Co1–Co1 pairs at 2.87 Å, 1/3 of Co2–Co2 at 2.94 Å and 2/3 of Co1–Co2 at 4.21 Å) lies 90 meV per Co higher. An order that turns over less often, as with two layers up and two down, or unevenly, as with one spin in four, lies closer to parallel spins, at +37 meV per Co with the full k-points, but isn't counted as the best other state. The list leaves out further states, from +97 up."]}}